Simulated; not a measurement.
{"formula": "Rh2CuIn", "space_group": "P4/mmm", "property": "plasma frequency and Fermi velocity", "method": {"name": "r²SCAN", "program": "The DFT code and BoltzTraP2 26.3.1", "known_error": "In our tests on 28 metals, its plasma frequencies missed the measured ones by 13% in the median and were mostly too high, most of all in the magnets Fe and FeSn, at 1.7 and 2.6 times the measured."}, "notes": ["BoltzTraP2 interpolated the bands from 312 irreducible k-points. The sums over the Fermi surface are at 300 K, without spin–orbit coupling. The plasma frequency is Drude's, unscreened. All electrons are taken to have one mean free path λ, which isn't calculated. Correlations that make electrons heavier are left out."], "values": {"plasma_frequency_eV": 5.21, "rms_fermi_velocity_1e5_m_per_s": 4.43, "resistivity_times_mean_free_path_1e-16_ohm_m2": 9.08, "lowest_plasma_frequency_eV": 4.47, "highest_plasma_frequency_eV": 5.55, "resistivity_times_mean_free_path_along_best_axis_1e-16_ohm_m2": 7.95, "resistivity_times_mean_free_path_along_worst_axis_1e-16_ohm_m2": 12.6}, "structure": {"cell": {"a": 3.12, "c": 5.99}, "sites": [["Rh", "2g", 0, 0, 0.2296], ["Cu", "1c", 0.5, 0.5, 0], ["In", "1d", 0.5, 0.5, 0.5]], "relaxed_in": "r²SCAN", "starting_structure": "a calculated one from the Alexandria database"}, "ground_state": {"method": "r²SCAN", "program": "dft", "energy_above_hull_meV_per_atom": 75, "magnetic_order": "none"}, "notes_on_the_results": {"notes": ["The plasma frequency is 5.55 eV in the ab plane and 4.47 along c, with a root mean square of 5.21. On their own k-mesh, these sums have 0.77 states per eV and atom at the Fermi level.", "The resistivity times λ is 7.95 × 10⁻¹⁶ Ω m² in the ab plane and 12.6 along c, with a harmonic mean of 9.08.", "The remaining notes are on the crystal's structure and ground state.", "Another structure of this formula, one built by analogy with a form of Rh₂CuGa, in space group Fm-3m, lies 21 meV per atom below the crystal."]}, "run_times": {"this_property": ["r²SCAN single point with band energies, 3 runs (4 atoms, 810 k-points): from 10 s (bands at 126 k-points) to 13 s (bands at 320 k-points) on 4 vCPUs (Intel Xeon), summing to 35 s.", "BoltzTraP2, band interpolation and Boltzmann transport, 2 runs (4 atoms): 9 s (6 bands, 312 irreducible k-points) and 13 s (5 bands, 126 irreducible k-points) on 4 vCPUs.", "Together these used 3.8 vCPU-minutes."]}}